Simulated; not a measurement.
{"formula": "C5H5ClN2", "space_group": "P2_1/c", "property": "electric field gradients and quadrupole couplings", "method": {"name": "r²SCAN+rVV10", "program": "dft", "known_error": "In our tests on 74 crystals, 83 quadrupole couplings of various elements lay typically 10% from the measured ones, and within 25% four times in five, though small ones can be far off."}, "notes": ["The gradients are for atoms at rest. Vzz is the tensor's principal value of largest size. A coupling is the size of eQVzz/h, for the isotope's tabulated quadrupole moment Q (Stone, IAEA, INDC(NDS)-0833, 2021). A site's number counts its element's sites in the structure's order.", "Our tests had no ²H, and no ¹⁴N in a molecule. Where water or a CH₃, NH₃ or NH₄ group turns, a measured coupling is an average, and can be far smaller.", "The remaining notes are on the crystal's structure and ground state.", "In a crystal of molecules, the gap in r²SCAN+rVV10 was typically 35 to 45% narrower than by G₀W₀ in our tests."], "caution": "Some of these results are doubtful; see the notes after them.", "structure": {"cell": {"a": 6.52, "b": 7.435, "c": 11.988, "beta": 107.66}, "sites": [["C", "4e", 0.0185, 0.1279, 0.2549], ["C", "4e", 0.065, 0.6406, 0.366], ["C", "4e", 0.057, 0.2207, 0.0713], ["C", "4e", 0.2629, 0.2116, 0.6294], ["C", "4e", 0.3272, 0.2309, 0.7521], ["H", "4e", -0.0029, 0.2315, 0.9767], ["H", "4e", 0.0703, 0.5656, 0.1923], ["H", "4e", 0.2235, 0.5872, 0.4105], ["H", "4e", 0.3454, 0.1512, 0.4829], ["H", "4e", 0.5425, 0.1078, 0.6145], ["N", "4e", 0.2135, 0.1925, 0.3124], ["N", "4e", 0.386, 0.1297, 0.5711], ["Cl", "4e", 0.4207, 0.6478, 0.6681]], "relaxed_in": "r²SCAN+rVV10", "starting_structure": "a measured one from the Crystallography Open Database"}, "values": {"sites": {"C1": {"Vzz_1e21_V_per_m2": -2.13, "asymmetry": 0.74}, "C2": {"Vzz_1e21_V_per_m2": 3.02, "asymmetry": 0.09}, "C3": {"Vzz_1e21_V_per_m2": 2.37, "asymmetry": 0.35}, "C4": {"Vzz_1e21_V_per_m2": 2.24, "asymmetry": 0.97}, "C5": {"Vzz_1e21_V_per_m2": 2.87, "asymmetry": 0.44}, "H1": {"Vzz_1e21_V_per_m2": 2.86, "asymmetry": 0.07, "isotope": "2H", "quadrupole_coupling_size_MHz": 0.198, "highest_NQR_line_MHz": 0.152}, "H2": {"Vzz_1e21_V_per_m2": 2.86, "asymmetry": 0.1, "isotope": "2H", "quadrupole_coupling_size_MHz": 0.197, "highest_NQR_line_MHz": 0.153}, "H3": {"Vzz_1e21_V_per_m2": 2.86, "asymmetry": 0.06, "isotope": "2H", "quadrupole_coupling_size_MHz": 0.198, "highest_NQR_line_MHz": 0.151}, "H4": {"Vzz_1e21_V_per_m2": 3.04, "asymmetry": 0.2, "isotope": "2H", "quadrupole_coupling_size_MHz": 0.21, "highest_NQR_line_MHz": 0.168}, "H5": {"Vzz_1e21_V_per_m2": 3.74, "asymmetry": 0.17, "isotope": "2H", "quadrupole_coupling_size_MHz": 0.258, "highest_NQR_line_MHz": 0.205}, "N1": {"Vzz_1e21_V_per_m2": -8.91, "asymmetry": 0.16, "isotope": "14N", "quadrupole_coupling_size_MHz": 4.4, "highest_NQR_line_MHz": 3.48}, "N2": {"Vzz_1e21_V_per_m2": -8.41, "asymmetry": 0.34, "isotope": "14N", "quadrupole_coupling_size_MHz": 4.16, "highest_NQR_line_MHz": 3.47}, "Cl": {"Vzz_1e21_V_per_m2": 33.2, "asymmetry": 0.14, "Vzz_axis": "towards a neighbouring C", "isotope": "35Cl", "quadrupole_coupling_size_MHz": 65.5, "highest_NQR_line_MHz": 32.9}}}, "ground_state": {"method": "r²SCAN+rVV10", "program": "dft", "energy_above_hull_meV_per_atom": 284, "magnetic_order": "none"}, "notes_on_the_results": {"notes": ["Among the atoms of Cl, Vzz lies along 2 different directions.", "By Löwdin's projections, Cl's p orbital along the axis of Vzz holds 1.29 electrons, and the two across it 1.93 each on average. These counts move charge from anions to cations, so they compare only between sites with like neighbours, and to about 0.03 electron. In our tests such counts followed large changes of a gradient, but not always those of about 10%.", "Where the asymmetry is near 1, Vzz's sign and axis say little.", "The remaining notes are on the crystal's structure and ground state.", "Its volume ends 8% smaller and its cell's b ends 7% shorter than in the measured structure from which it began. The calculation leaves out thermal and zero-point expansion.", "Another structure of this formula, a measured one (COD 2230214) in space group P2_1/c too, made of separate C₅H₅N₂Cl molecules whose atoms are bonded differently, lies 8 meV per atom below the crystal."]}, "run_times": {"this_property": ["r²SCAN+rVV10 single point with electric field gradients (52 atoms, 72 k-points): 24 s on 16 vCPUs (Intel Xeon).", "r²SCAN+rVV10 single point (52 atoms, 72 k-points): 16 s on 16 vCPUs (AMD EPYC).", "Together these used 11 vCPU-minutes."]}}